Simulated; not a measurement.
{"formula": "La3FeSn", "space_group": "Pm-3m", "property": "magnetic ground state among collinear orders", "method": {"name": "r²SCAN", "program": "dft", "known_error": "On metals of V to Ni other than oxides and halides in our tests, it told rightly whether a magnet has a net moment or is an antiferromagnet in 82 of 96, made strong magnets' net moments 14% too large on average, and gave moments to 13 of 22 that have no magnetic order. Its competing phases and elements may have used any of our builds. Put on one zero, their energies agreed within 0.13 meV per atom in nine of ten, but about one magnetic run in fifty ended in another state."}, "notes": ["The values leave out spin–orbit coupling.", "r²SCAN puts the magnetic metals Cr, Fe and Co too low in energy beside many of their compounds, so one that has been made can seem unstable, most of all where that element is among its competing phases."], "caution": "Some of these results are doubtful; see the notes after them.", "values": {"magnetic_order": "none", "kind_of_order_is_decided_in_this_method": true, "net_moment_μB_per_formula_unit": 0.0}, "structure": {"cell": {"a": 5.229}, "sites": [["La", "3c", 0, 0.5, 0.5], ["Fe", "1b", 0.5, 0.5, 0.5], ["Sn", "1a", 0, 0, 0]], "relaxed_in": "r²SCAN", "starting_structure": "a calculated one from the Alexandria database"}, "ground_state": {"method": "r²SCAN", "program": "dft", "energy_above_hull_meV_per_atom": 102}, "notes_on_the_results": {"notes": ["Another structure of this formula, one from OQMD in space group Pm, lies 7 meV per atom below the crystal.", "No lower state came from starting with parallel or opposed spins."]}}